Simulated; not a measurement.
{"formula": "TlSrVO4", "space_group": "P2_12_12_1", "property": "dielectric response", "method": {"name": "r²SCAN perturbation theory, at 0 K", "program": "dft", "known_error": "In our tests against measurements, in r²SCAN, electronic permittivities under 5, in transition metals' compounds, were typically 10% off (4 crystals), and static ones under 20 were 4% off (85, mostly measured at room temperature)."}, "notes": ["The indices and the reflectance, at normal incidence, hold well below the gap and above the vibrations, and the polarisability is by Clausius and Mossotti's relation. A single permittivity is a mean over directions, and the single index and the reflectance follow from the mean electronic permittivity. The principal indices are listed lowest first, and the birefringence is their spread.", "Tensors have x along a and y in the plane of a and b, and a Born tensor is that of the atom at its site's listed position, with a row for each direction of the field. An element's sites are numbered in the structure's order.", "The listed frequencies are harmonic, at Γ and transverse, with each degenerate set given once. Stability away from Γ wasn't calculated.", "The static permittivity is for a cell that keeps its shape, so it leaves out any part from a piezoelectric strain.", "The values leave out spin–orbit coupling.", "The remaining notes are on the crystal's structure and ground state.", "In our tests on thirteen oxides of pentavalent V, the gap in r²SCAN was from 13% narrower than the measured one to 30% wider, and more often wider."], "caution": "Some of these results are doubtful; see the notes after them.", "values": {"static_permittivity": 16.3, "electronic_permittivity": 4.18, "ionic_permittivity": 12.1, "refractive_index": 2.05, "principal_refractive_indices": [2.012, 2.042, 2.081], "birefringence": 0.069, "reflectance_below_the_gap": 0.118, "electronic_polarisability_Å3_per_formula_unit": 13.7, "static_permittivity_tensor": [[18.8, 0, 0], [0, 12.3, 0], [0, 0, 17.7]], "electronic_permittivity_tensor": [[4.17, 0, 0], [0, 4.33, 0], [0, 0, 4.05]], "born_charges_e": [{"site": "Tl", "mean": 2.0, "tensor": [[2.0, -0.05, 0.01], [-0.08, 2.25, 0], [0.01, 0.1, 1.75]]}, {"site": "Sr", "mean": 2.84, "tensor": [[2.91, 0, 0.08], [0.17, 2.61, -0.08], [0.06, 0.08, 3.01]]}, {"site": "V", "mean": 3.41, "tensor": [[3.29, 0.1, -0.09], [0.19, 3.82, 0.22], [0.05, 0.02, 3.12]]}, {"site": "O1", "mean": -2.07, "tensor": [[-1.6, -0.07, 0.27], [0, -1.71, 0.75], [0.11, 0.42, -2.89]]}, {"site": "O2", "mean": -1.99, "tensor": [[-1.01, -0.43, 0.02], [-0.35, -3.91, -0.31], [0.07, -0.15, -1.06]]}, {"site": "O3", "mean": -2.11, "tensor": [[-2.92, 0.25, -0.75], [0.4, -1.35, 0.28], [-0.61, -0.12, -2.05]]}, {"site": "O4", "mean": -2.09, "tensor": [[-2.66, 0.58, 0.73], [0.6, -1.71, -0.39], [0.65, -0.11, -1.89]]}], "infrared_active_frequencies_cm-1": [47, 49, 49, 51, 56, 60, 68, 70, 76, 87, 93, 116, 119, 121, 125, 129, 134, 135, 136, 143, 144, 145, 149, 159, 160, 161, 168, 171, 173, 174, 187, 198, 204, 305, 313, 314, 324, 330, 334, 347, 350, 363, 374, 382, 383, 390, 393, 404, 773, 781, 783, 789, 792, 804, 810, 830, 842, 849, 850, 866], "permittivity_that_each_adds": [0.28, 0.01, 0.07, 0.3, 0.03, 0.64, 1.23, 1.12, 0.12, 0.44, 0.0, 0.01, 0.82, 0.3, 0.02, 0.01, 0.0, 0.33, 0.78, 0.05, 0.07, 0.38, 1.01, 0.28, 0.79, 1.54, 0.0, 0.08, 0.16, 0.0, 0.02, 0.04, 0.01, 0.0, 0.0, 0.01, 0.05, 0.02, 0.03, 0.01, 0.03, 0.0, 0.0, 0.03, 0.02, 0.01, 0.02, 0.01, 0.09, 0.27, 0.0, 0.34, 0.13, 0.0, 0.01, 0.0, 0.02, 0.01, 0.0, 0.0], "other_optical_frequencies_cm-1": [43, 46, 59, 81, 92, 95, 110, 129, 143, 156, 163, 177, 306, 315, 329, 367, 391, 775, 786, 811, 847], "highest_polar_longitudinal_frequency_cm-1": 893}, "structure": {"cell": {"a": 5.863, "b": 7.572, "c": 10.01}, "sites": [["Tl", "4a", 0.0211, 0.0857, 0.422], ["Sr", "4a", 0.0234, 0.2508, 0.7949], ["V", "4a", 0.0155, 0.5319, 0.418], ["O", "4a", -0.001, 0.4486, 0.5776], ["O", "4a", 0.069, 0.7517, 0.4357], ["O", "4a", 0.238, 0.9923, 0.1643], ["O", "4a", 0.2459, 0.4504, 0.3329]], "relaxed_in": "r²SCAN", "starting_structure": "a measured one from the Crystallography Open Database"}, "ground_state": {"method": "r²SCAN", "program": "dft", "energy_above_hull_meV_per_atom": 0, "magnetic_order": "none"}, "notes_on_the_results": {"notes": ["The k-mesh may be coarse for the vibrations. It wasn't refined further, since a small error in their forces would change the static permittivity by under 4%.", "Of the 12.1 that the ions add to the mean permittivity, 1.54 comes from the vibration at 161 cm⁻¹ (kinetic energy 42% Sr, 32% O and 25% V), 1.23 from that at 68 cm⁻¹ (56% Tl, 19% Sr and 17% O) and 1.12 from that at 70 cm⁻¹ (50% Tl, 19% O, 18% Sr and 13% V). The lowest vibration that adds 0.1 or more is at 47 cm⁻¹ (94% Tl), and adds 0.28. The polar vibrations' mean frequency, weighted by what each adds and taken over inverse squares, is 94 cm⁻¹.", "The lowest optical vibration's kinetic energy is 94% Tl, and the highest one's 74% O and 26% V."]}, "run_times": {"this_property": ["r²SCAN DFPT Γ-point phonons, permittivity and Born charges with their ground state (28 atoms, 24 k-points, further k-points of its own for the field's response): 96 s on 16 vCPUs (AMD EPYC)."]}}